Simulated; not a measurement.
{"formula": "BiVO4", "space_group": "I4_1/a", "property": "infrared spectrum", "method": {"name": "r²SCAN, from the harmonic vibrations at Γ and the Born charges", "program": "dft", "known_error": "In our tests of r²SCAN on 200 measured infrared and Raman lines of 41 crystals, half of the frequencies were within 1.6% and nine in ten within 7%, soft ones worst, but no intensity was compared with a measurement."}, "notes": ["By symmetry, the optical modes are 3Ag + 5Bg + 5Eg, seen in Raman spectra alone; 4Au + 4Eu, seen in infrared spectra alone; and 3Bu, seen in neither.", "The lines are at their harmonic, transverse frequencies. Stability away from Γ wasn't calculated. Only some are described one by one, mostly the strongest. Intensities are areas, averaged over directions and for a mole of the formula as it's written. A relative one has the largest as 100, and is null where symmetry forbids the line. Brackets give the direction of the field that is absorbed. Only the main shares of the kinetic energy are given. A line with no motion named may still stretch bonds.", "The values leave out spin–orbit coupling.", "The remaining notes are on the crystal's structure and ground state.", "With spin–orbit coupling a gap in r²SCAN is usually too narrow, so it needn't be nearer the real one than the gap without."], "structure": {"origin_choice": 2, "cell": {"a": 5.121, "c": 11.621}, "sites": [["Bi", "4a", 0, 0.25, 0.125], ["V", "4b", 0, 0.25, 0.625], ["O", "16f", 0.1391, 0.0011, 0.7037]], "relaxed_in": "r²SCAN", "starting_structure": "a calculated one from the Materials Project"}, "values": {"infrared_active_lines": 8, "strongest_line_cm-1": 704, "its_intensity_km_per_mol": 5230, "total_intensity_km_per_mol": 9478, "highest_polar_longitudinal_frequency_cm-1": 887, "lines": [{"frequency_cm-1": 55, "symmetry": "Eg", "relative_intensity": null, "raman_active": true, "kinetic_energy": "Bi 89%"}, {"frequency_cm-1": 63, "symmetry": "Au (∥ c)", "relative_intensity": 9, "raman_active": false, "kinetic_energy": "Bi 35%, O 35%, V 30%", "motion": "shifts VO₄ groups"}, {"frequency_cm-1": 100, "symmetry": "Eu (⊥ c)", "relative_intensity": 31, "raman_active": false, "kinetic_energy": "O 54%, Bi 27%, V 19%", "motion": "stretches Bi–O"}, {"frequency_cm-1": 142, "symmetry": "Eu (⊥ c)", "relative_intensity": 2, "raman_active": false, "kinetic_energy": "O 90%", "motion": "turns VO₄ groups"}, {"frequency_cm-1": 275, "symmetry": "Au (∥ c)", "relative_intensity": 2, "raman_active": false, "kinetic_energy": "O 82%, V 18%", "motion": "bends VO₄ groups"}, {"frequency_cm-1": 340, "symmetry": "Eu (⊥ c)", "relative_intensity": 4, "raman_active": false, "kinetic_energy": "O 77%, V 23%", "motion": "bends VO₄ groups"}, {"frequency_cm-1": 421, "symmetry": "Au (∥ c)", "relative_intensity": 3, "raman_active": false, "kinetic_energy": "O 95%", "motion": "bends VO₄ groups"}, {"frequency_cm-1": 704, "symmetry": "Eu (⊥ c)", "relative_intensity": 100, "raman_active": false, "kinetic_energy": "O 59%, V 41%", "motion": "stretches V–O antisymmetrically"}, {"frequency_cm-1": 715, "symmetry": "Au (∥ c)", "relative_intensity": 29, "raman_active": false, "kinetic_energy": "O 68%, V 32%", "motion": "stretches V–O antisymmetrically"}, {"frequency_cm-1": 825, "symmetry": "Ag", "relative_intensity": null, "raman_active": true, "kinetic_energy": "O 100%", "motion": "stretches V–O symmetrically"}], "all_absorbing_lines_cm-1": [63, 100, 142, 275, 340, 421, 704, 715], "their_relative_intensities": [9, 31, 2, 2, 4, 3, 100, 29]}, "measured": ["The measured highest Raman-active phonon that isn't an LO mode is 831 cm⁻¹, at room temperature, by Raman scattering, on single crystals and a powder, for the crystal whose published structure has space group C2/c (Pellicer-Porres et al., Physical Review B, 2018).", "A measured frequency includes anharmonicity, which a harmonic one leaves out, and a mode that the measurement doesn't see can lie higher."], "ground_state": {"method": "r²SCAN", "program": "dft", "energy_above_hull_meV_per_atom": 0, "magnetic_order": "none"}, "notes_on_the_results": {"notes": ["The Born charges, as means over directions and each element's atoms, are 5.81 for Bi, 5.04 for V and −2.71 for O.", "The remaining notes are on the crystal's structure and ground state.", "The crystal's relaxation began in space group C2/c with 12 atoms in the primitive cell, and ended within 0.03 Å of the higher symmetry of space group I4_1/a.", "Without spin–orbit coupling, a wide gap in r²SCAN of an oxide of Bi is typically within about 10% of the measured edge of absorption."]}, "run_times": {"this_property": ["r²SCAN DFPT Γ-point phonons, permittivity and Born charges with their ground state (12 atoms, 128 k-points, 128-point k-mesh for the field's response in a reduced basis): 6.0 min on 16 vCPUs (AMD EPYC)."]}}